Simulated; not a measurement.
{"formula": "RbNa2TmF6", "space_group": "R3", "property": "point defect", "of": {"defect": "O on F's site", "site": ["F", "9b", 0.0112, 0.3436, 0.1335]}, "method": {"name": "r²SCAN supercell at one k-point, searched from several starting structures in PBEsol, corrected for its size, and set against HSE06's band edges", "program": "VASP 6.6.1, with our DFT code for the band edges and the permittivity, and pydefect 0.10.1 for the correction", "known_error": "Twenty-four acceptors' levels were 0.26 eV from measured ones on average, and mostly too deep; formation energies were 0.5 eV off for Schottky and Frenkel pairs, nearly all in halides, and a like calculation of neutral oxygen vacancies was 0.8 eV off."}, "notes": ["Aligned by the mean electrostatic potential, HSE06's valence-band top lies 1.05 eV below r²SCAN's, and its conduction-band bottom 0.28 eV above r²SCAN's, whose gap is 7.19 eV with the supercell's settings. The 4f electrons of Tm are held in the core, so any band edge, level or trapping that they would bring is left out. Unless it is said below, a deep level stays put while those edges move, so its depth changes by that edge's shift.", "The remaining notes are on the crystal's structure and ground state.", "Tm is calculated as trivalent, with its 4f electrons held in the core, so their moment and levels are left out. Its PAW file is pslibrary's, regenerated with an added f projector that was set by agreement with VASP.", "Tm's empty 4f level may really lie below the conduction band, and narrow the gap.", "The gap in r²SCAN is usually too narrow, unless a real 4f level lies inside it."], "caution": "Some of these results are doubtful; see the notes after them.", "values": {"host_band_gap_eV": 8.53, "stable_charges": [2, 1, 0, -1], "transition_levels": [{"charges": "+2/+1", "above_valence_band_eV": 0.95, "below_conduction_band_eV": 7.57}, {"charges": "+1/0", "above_valence_band_eV": 1.71, "below_conduction_band_eV": 6.81}, {"charges": "0/-1", "above_valence_band_eV": 4.76, "below_conduction_band_eV": 3.76}], "formation_energy_with_fermi_level_at_valence_band_top_eV": {"+2": -0.9, "+1": 0.05, "0": 1.76, "-1": 6.53}, "formation_energy_with_fermi_level_in_mid_gap_eV": 1.76, "growth_for_these_energies": {"favours_the_defect": "most", "chemical_potentials_from_elements_at_0_K_eV": {"O": -1.1, "F": -3.31}, "in_equilibrium_with": ["the phases into which the crystal would decompose, in its place", "O₂ gas at 1000 K and 1 bar", "solid NaF from the Materials Project", "solid NaTmF₄ (structure by analogy)", "solid TmOF from the Materials Project"]}, "unpaired_electrons": {"+2": 1, "+1": 0, "0": 1, "-1": 0}, "capture_of_a_carrier": {"charge_before": -1, "captures": "hole", "zero_phonon_line_eV": 4.76, "relaxation_energy_eV": 1.7, "mean_phonon_energy_meV": 46, "huang_rhys_factor": 36.6, "classical_barrier_to_nonradiative_capture_eV": 1.38, "emission_peak_if_radiative_eV": 3.07, "emission_width_at_300_K_eV": 0.78}}, "structure": {"cell": {"a": 5.939, "c": 15.835}, "sites": [["Rb", "3a", 0, 0, 0], ["Na", "3a", 0, 0, 0.2176], ["Na", "3a", 0, 0, 0.7309], ["Tm", "3a", 0, 0, 0.5267], ["F", "9b", 0.0112, 0.3436, 0.1335], ["F", "9b", 0.1182, 0.7482, 0.2845]], "relaxed_in": "r²SCAN", "starting_structure": "a calculated one from the Alexandria database"}, "ground_state": {"method": "r²SCAN", "program": "our DFT code", "energy_above_hull_meV_per_atom": 58, "magnetic_order_without_4f_moments": "none"}, "notes_on_the_results": {"notes": ["Charges from +3 to −1 were calculated, in a supercell of 60 atoms whose images lie 10.5 Å apart. There, at one mean-value k-point, away from Γ, VASP relaxed 17 defect structures with PBEsol, and then, with r²SCAN, the best at each charge that the defect held. A relaxation stops, often at its first step in the second functional, once it is predicted to gain under 4 meV more in the first or 8 meV in the second, and that gain is counted. One that runs out of steps may have up to 50 meV left. The size correction (after Kumagai and Oba) uses a static permittivity of 4.9 to 5.9 by axis. Of two sites it is on the one that is lowest at a charge of −1, by 0.29 eV in PBEsol. Its other charges were started only there, and on another site its levels may differ.", "At a charge of −1, it has 1 Tm at 2.00 Å and 2 Na at 2.22 to 2.28 Å, where F had 1 Tm at 2.14 Å and 2 Na at 2.30 to 2.41 Å. At a charge of 0, with one unpaired electron and 92% of the atoms' spin on one O, it has 1 Tm at 2.21 Å, 2 Na at 2.36 to 2.44 Å, 1 F at 2.63 Å and 1 Rb at 2.95 Å, where F had 1 Tm at 2.14 Å, 2 Na at 2.30 to 2.41 Å, 1 F at 2.75 Å and 1 Rb at 2.92 Å. At a charge of +1, it has 1 F at 1.50 Å, 1 Tm at 2.22 Å and 1 Na at 2.47 Å, where F had 1 Tm at 2.14 Å and 2 Na at 2.30 to 2.41 Å (of which 1 Na is now 2.84 Å away), and lies 0.4 Å off the site, and one F atom has moved 0.9 Å towards the defect's site. At a charge of +2, with one unpaired electron and 73% of the atoms' spin on one O, it has 1 F at 1.39 Å and 1 Na at 2.46 Å, where F had 1 Tm at 2.14 Å and 2 Na at 2.30 to 2.41 Å (of which 1 Na is now 3.60 Å away and 1 Tm is now 2.55 Å away), and lies 1.1 Å off the site, and 2 F atoms have moved 1.0 to 1.2 Å towards the defect's site.", "These energies put the crystal 58 meV per atom above its competing phases of other formulas, so it is taken as level with them, which narrows the chemical potentials' range or fixes them.", "At a charge of −1 the defect can capture a hole from the valence-band top, which frees 4.76 eV. The atoms then move, by 4.5 amu^½ Å in mass-weighted distance, and give 1.70 eV to phonons, so the emission peaks at 3.07 eV. Of that relaxation, 0.65 eV is the correction for the cell's size, mostly for the ions' polarisation beyond it. The motion and its forces are only those within the cell. By the forces that set off that motion, the phonons' mean energy is 46 meV, and so the Huang–Rhys factor is 37. That makes the band 0.66 eV wide at half its height in the cold, and 0.78 eV at 300 K. The two states' parabolas cross 1.4 eV up, which is the classical barrier to capture without light. Any error in HSE06's gap passes into these energies. Stiff modes rule the phonons' mean energy, so the Huang–Rhys factor is a lower bound. The hole is taken from its band's edge, though by this method it first traps itself in this crystal, by 1.99 eV, which would lower the zero-phonon line by as much. In our tests in GaN, this method's emission peaks were 0.15 to 0.9 eV too low.", "With the Fermi level at the valence-band top, the formation energy is 1.56 eV at a charge of +3. By these runs that charge is never stable, and in a larger cell the defect may not keep it.", "F₂ and O₂ are taken as no richer than at 1000 K and 1 bar, and all else is at 0 K. With the Fermi level less than 0.45 eV above the valence-band top, or less than 2.00 eV below the conduction-band bottom, its energy is below zero, so it would form until it had pushed the Fermi level back. No growth is in equilibrium with so unstable a crystal. Its own atoms' chemical potentials are on average 0.06 eV higher than those that are used, and one element's may be many times that, which would shift the formation energies, but not the levels.", "The size correction reaches 1.5 eV, so the energy at a charge of +2 is less sure. The level (+2/+1) lies inside r²SCAN's own valence band, and would leave the gap if it moved with that edge to HSE06's. By this method, the last hole at a charge of +2 and +1 is bound hardly more deeply, if at all, than one that traps itself in the perfect crystal, which gains 1.99 eV with its self-interaction avoided. So it may belong or pass to the host, and those charges may not be stable. Only the nearest neighbours are listed, so longer bonds may be left out. HSE06 often makes so wide a gap too narrow, by a few tenths of an eV or, in the widest, by over 2 eV, so levels may lie further from one edge or both than is given, and one just inside the true gap may be missed. The edges' error also passes into the formation energies of charged states, and of those with a shallow or localised carrier."]}, "run_times": {"this_property": ["Our DFT code, r²SCAN single point (10 atoms, 4×4×4 k-mesh): 9 s on 4 vCPUs (Intel Xeon).", "Our DFT code, HSE06 single point with band energies (10 atoms, 50 k-points, bands at 1 k-point): 34 s on 16 vCPUs (Intel Xeon).", "Our DFT code, r²SCAN single point with band energies (10 atoms, 5×5×5 k-mesh, bands at 4 k-points): 14 s on 4 vCPUs (Intel Xeon).", "Our DFT code, r²SCAN DFPT Γ-point phonons, permittivity and Born charges with their ground state (10 atoms, 4×4×4 k-mesh): 2.7 min on 16 vCPUs (Intel Xeon).", "pydefect, finite-size charge corrections, 19 runs: 2 to 3 s each on 4 vCPUs (Intel Xeon), summing to 43 s.", "Its runs, timed or not, include those on the perfect crystal, and any on an element, but not those behind its hull of competing phases."]}}